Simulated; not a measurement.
{"formula": "FeCo3Al2", "space_group": "P4/mmm", "property": "electric field gradients and quadrupole couplings", "method": {"name": "r²SCAN", "program": "dft", "known_error": "In our tests on 74 crystals, none a known magnet or with a U, 83 quadrupole couplings lay typically 10% from the measured ones, but small ones can be far off, and in four salts with nearly degenerate d orbitals Fe's Mössbauer splittings were mostly 1.6 to 3 times too large."}, "notes": ["The gradients are for atoms at rest. Vzz is the tensor's principal value of largest size. A coupling is the size of eQVzz/h, for the isotope's tabulated quadrupole moment Q (Stone, IAEA, INDC(NDS)-0833, 2021). A site's number counts its element's sites in the structure's order.", "The gradients are those of the magnetic state, whose order, uneven filling of the orbitals or slight distortion can give a site a gradient or an asymmetry that the structure's symmetry forbids. Where it makes a site's atoms differ, the largest is given. An NQR line leaves out the hyperfine field of that order, which would split it.", "The remaining notes are on the crystal's structure and ground state.", "r²SCAN puts the magnetic metals Cr, Fe and Co too low in energy beside many of their compounds, so one that has been made can seem unstable, most of all where that element is among its competing phases.", "r²SCAN can give a metal moments that are too large, or that the real one lacks, and can choose the wrong order."], "caution": "Some of these results are doubtful; see the notes after them.", "values": {"sites": {"Fe": {"Vzz_1e21_V_per_m2": 0.98, "asymmetry": 0.0}, "Co1": {"Vzz_1e21_V_per_m2": -1.91, "asymmetry": 0.0, "isotope": "59Co", "quadrupole_coupling_size_MHz": 19.4, "highest_NQR_line_MHz": 4.16}, "Co2": {"Vzz_1e21_V_per_m2": -0.78, "asymmetry": 0.0, "isotope": "59Co", "quadrupole_coupling_size_MHz": 7.87, "highest_NQR_line_MHz": 1.69}, "Al": {"Vzz_1e21_V_per_m2": -0.12, "asymmetry": 0.0, "Vzz_axis": "along c", "isotope": "27Al", "quadrupole_coupling_size_MHz": 0.43, "highest_NQR_line_MHz": 0.129}}}, "structure": {"cell": {"a": 2.835, "c": 8.521}, "sites": [["Fe", "1a", 0, 0, 0], ["Co", "1d", 0.5, 0.5, 0.5], ["Co", "2h", 0.5, 0.5, 0.1611], ["Al", "2g", 0, 0, 0.3321]], "relaxed_in": "r²SCAN", "starting_structure": "a calculated one from the Alexandria database"}, "ground_state": {"method": "r²SCAN", "program": "dft", "energy_above_hull_meV_per_atom": 22, "magnetic_order": "ferromagnetic"}, "notes_on_the_results": {"notes": ["By Löwdin's projections, Al's p orbital along the axis of Vzz holds 0.89 electrons, and the two across it 0.82 each on average. These counts move charge from anions to cations, so they compare only between sites with like neighbours, and to about 0.03 electron. In our tests an imbalance of under 0.2 electron followed the gradient poorly.", "At Fe, Co1 and Co2, a coarser mesh of k-points may change the gradient by up to a quarter, or by 0.04 × 10²¹ V/m² where it is small."]}, "run_times": {"this_property": ["r²SCAN single point with electric field gradients, 2 runs (6 atoms, spin-polarised): 21 s (2,560 k-points) and 40 s (5,600 k-points) on 16 vCPUs (AMD EPYC).", "r²SCAN single point (6 atoms, 1,152 k-points, spin-polarised): 40 s on 4 vCPUs (AMD EPYC).", "Together these used 19 vCPU-minutes."]}}